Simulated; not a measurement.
{"series": "Knocking atoms off bare W(110), then modified (added F: 3 in the cell, or 3.5 per nm²), along the normal", "what_changes": "the kicked atoms", "about": "These values are gathered from the members' own records, and the series may have further members that aren't given here. A pair of members is compared in the methods that have both. The methods disagree on it if two put it in opposite orders, each by more than any stated margin, and it's otherwise too close to tell if one is within that margin. Signs are counted likewise. A percentage is null where the mean size is within the margin. Agreement between methods doesn't show that they're right.", "quantities": [{"quantity": "the least kick that takes it off, in eV", "methods_and_checks": ["Molecular dynamics in r²SCAN in VASP, on few k-points, with each threshold found to within 3%. Where surfaces are compared, each has one site, chosen for its few bonds to the host, and beside a foreign atom if any is. It needn't be the easiest site. A group's atoms all get the same velocity, and the threshold for a recoil of just one of them could be quite different. A sample was searched again in other functionals. Three thresholds in r²SCAN were checked against electron-beam damage. A threshold's largest part is the energy to free an atom, which was checked by 24 elements' cohesive energies, without zero-point or spin–orbit terms. In r²SCAN those are a mean of 0.36 eV (6%) off, and the differences between elements 0.51 eV (25%), of which 94% have the right sign. The three thresholds meet the marks that were set beforehand, but those differences miss theirs, of 20%, so a comparison between elemental solids is rough."], "members": [{"member": "F from atom 60, with 2 bonds to W", "r²SCAN": 5.32}, {"member": "WF from atom 54, with 11 bonds to W", "r²SCAN": 11.4}]}, {"quantity": "the frozen removal energy, in eV", "methods_and_checks": ["In VASP, on few k-points. The energy to take the kicked atoms far away with every atom frozen, theirs and the slab's, as single points on the r²SCAN structure. The slab and the free atoms are each neutral, and each the lowest that a few starting spins led to. The other methods start from r²SCAN's electronic states, and only rVV10 has long-range dispersion. Nothing relaxes, so it's more than a desorption energy. It can't be measured."], "members": [{"member": "F from atom 60, with 2 bonds to W", "r²SCAN": 5.26, "r²SCAN+rVV10": 5.34, "PBEsol": 5.58, "RPBE": 4.81}, {"member": "WF from atom 54, with 11 bonds to W", "r²SCAN": 10.57, "r²SCAN+rVV10": 11.04, "PBEsol": 11.67, "RPBE": 9.44}], "agreement": {"margin": 0.1, "all methods": {"on_each_member's_sign": {"agree": 2, "disagree": 0}, "on_each_pair's_order": {"agree": 1, "disagree": 0}}, "r²SCAN+rVV10 against r²SCAN": {"on_each_member's_sign": {"agree": 2, "disagree": 0}, "on_each_pair's_order": {"agree": 1, "disagree": 0}, "mean_difference": 0.275, "mean_absolute_difference_as_percent_of_the_mean_size": 3.5, "mean_absolute_difference_in_changes_between_members_as_percent_of_their_mean_size": 7.3}, "PBEsol against r²SCAN": {"on_each_member's_sign": {"agree": 2, "disagree": 0}, "on_each_pair's_order": {"agree": 1, "disagree": 0}, "mean_difference": 0.71, "mean_absolute_difference_as_percent_of_the_mean_size": 9.0, "mean_absolute_difference_in_changes_between_members_as_percent_of_their_mean_size": 14.7}, "RPBE against r²SCAN": {"on_each_member's_sign": {"agree": 2, "disagree": 0}, "on_each_pair's_order": {"agree": 1, "disagree": 0}, "mean_difference": -0.79, "mean_absolute_difference_as_percent_of_the_mean_size": 10.0, "mean_absolute_difference_in_changes_between_members_as_percent_of_their_mean_size": 12.8}}}]}